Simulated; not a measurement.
{"formula": "Ba5CaAu4", "space_group": "C2/m", "property": "plasma frequency and Fermi velocity", "method": {"name": "r²SCAN", "program": "The DFT code and BoltzTraP2 26.3.1", "known_error": "In our tests on 28 metals, its plasma frequencies missed the measured ones by 13% in the median and were mostly too high, most of all in the magnets Fe and FeSn, at 1.7 and 2.6 times the measured."}, "notes": ["BoltzTraP2 interpolated the bands from 2799 irreducible k-points. The sums over the Fermi surface are at 300 K, without spin–orbit coupling. The plasma frequency is Drude's, unscreened. All electrons are taken to have one mean free path λ, which isn't calculated. Correlations that make electrons heavier are left out."], "values": {"plasma_frequency_eV": 2.15, "rms_fermi_velocity_1e5_m_per_s": 3.35, "resistivity_times_mean_free_path_1e-16_ohm_m2": 37.7, "lowest_plasma_frequency_eV": 1.97, "highest_plasma_frequency_eV": 2.39, "resistivity_times_mean_free_path_along_best_axis_1e-16_ohm_m2": 30.0, "resistivity_times_mean_free_path_along_worst_axis_1e-16_ohm_m2": 45.6}, "structure": {"cell": {"a": 20.142, "b": 4.647, "c": 9.174, "beta": 103.82}, "sites": [["Ba", "2a", 0, 0, 0], ["Ba", "4i", 0.3332, 0, 0.6548], ["Ba", "4i", 0.339, 0, 0.1765], ["Ca", "2c", 0, 0, 0.5], ["Au", "4i", 0.1609, 0, 0.585], ["Au", "4i", 0.4982, 0, 0.7314]], "relaxed_in": "r²SCAN", "starting_structure": "a calculated one from the Alexandria database"}, "ground_state": {"method": "r²SCAN", "program": "dft", "energy_above_hull_meV_per_atom": 57, "magnetic_order": "none"}, "notes_on_the_results": {"notes": ["The plasma frequency is 2.39 eV at 3° from c, 2.06 along b and 1.97 at 3° from the normal to the bc plane, with a root mean square of 2.15. On their own k-mesh, these sums have 0.65 states per eV and atom at the Fermi level.", "The resistivity times λ is 30.0 × 10⁻¹⁶ Ω m² along c, 41.4 along b and 45.6 normal to the bc plane, with a harmonic mean of 37.7."]}, "run_times": {"this_property": ["r²SCAN single point with band energies, 10 runs (10 atoms, 135 k-points): from 11 s (bands at 144 k-points) to 61 s (bands at 1,399 k-points) on 16 vCPUs, summing to 5.5 min.", "BoltzTraP2, band interpolation and Boltzmann transport, 5 runs (10 atoms, 6 bands): from 2 s (58 irreducible k-points) to 34 s (2,799 irreducible k-points) on 4 vCPUs (Intel Xeon), summing to 46 s.", "Together these used 91 vCPU-minutes."]}}